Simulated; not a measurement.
{"formula": "Li4Ba", "space_group": "P6_3/mmc", "property": "surface energy and work function", "of": {"face": "(1 0 -1 0)", "terminations": ["half a plane of Li, with Li at 1.20 Å, 4 Li at 1.54 Å, 2 Li at 2.14 Å, Ba at 2.55 Å, 2 Li at 3.08 Å, Ba at 3.60 Å, 2 Li at 4.01 Å, 4 Li at 4.61 Å, Li at 4.95 Å, 4 Li at 6.19 Å and 2 Ba at 7.53 Å beneath it as cut", "half a plane of Li, with 2 Ba at 1.31 Å, 2 Ba at 1.83 Å, 4 Li at 3.18 Å and Li at 4.42 Å beneath it as cut"]}, "method": {"name": "r²SCAN on a slab", "program": "dft", "known_error": "In our r²SCAN tests, work functions were 0.2 eV too low on average and up to 0.7 (37 faces of 16 crystals), and five elements' mean surface energies within 21% of measurement; compounds' are untested."}, "notes": ["The surface stress is rough: in our test on one face of a metal, it went from 0.8 to 1.9 N/m with the mesh and the thickness.", "The cut leaves half of one plane on each side, and a face that ends in a whole plane can have very different values.", "The cut breaks 24.5 Li–Ba (3.84 to 4.11 Å), 6.1 Li–Li (3.22 Å) and 2.0 Ba–Ba (4.54 Å) bonds per nm², for the two new faces together.", "The slab's two sides differ, so its energy and stress are their means, and any pair of numbers is in the order of the terminations.", "The slab is bare and stoichiometric. A learned potential (PET-OMat) chose its cut and starting positions, from which r²SCAN relaxed it, with its middle held. A reconstruction may have been missed, and no other thickness was tried."], "values": {"mean_surface_energy_J_per_m2": 0.44, "work_function_eV": [2.91, 2.71], "mean_tensile_surface_stress_averaged_over_directions_N_per_m": 0.1, "outer_atoms_move_out_from_slab_middle_A": [{"Li": -0.1}, {"Li": -0.18}]}, "structure": {"cell": {"a": 10.892, "c": 8.993}, "sites": [["Li", "2a", 0, 0, 0], ["Li", "4f", "1/3", "2/3", 0.0858], ["Li", "6h", 0.9008, 0.8016, 0.25], ["Li", "12k", 0.163, 0.326, 0.0664], ["Ba", "6h", 0.5277, 0.0554, 0.25]], "relaxed_in": "r²SCAN", "starting_structure": "a measured one from the Crystallography Open Database", "slab": {"atoms": 60, "thickness_A": 18.9, "surface_cell": {"a": 8.99, "b": 10.89, "gamma": 90.0}}}, "ground_state": {"method": "r²SCAN", "program": "dft", "energy_above_hull_meV_per_atom": 0, "magnetic_order": "none"}, "notes_on_the_results": {"notes": ["Another cut of this face gives 0.45 J/m², as the mean of its two sides.", "Another cut of this face gives 0.46 J/m²."]}, "run_times": {"this_property": ["The learned potential PET-OMat, first guess at the structure, which DFT may not use (30 atoms): 16 s on 4 vCPUs (AMD EPYC).", "The learned potential PET-OMat, screening and relaxations of candidate slabs, 4 runs: from 30 s (at most 112 atoms, 1 face) to 3.6 min (at most 200 atoms, 4 faces) on 16 vCPUs, summing to 7.8 min.", "r²SCAN relaxation in a fixed cell, 7 runs (60 atoms, cell with vacuum): from 31 s (16 k-points, 5 steps) to 64 s (16 k-points, 4 steps) on 16 vCPUs, summing to 5.8 min.", "r²SCAN single point, 10 runs: from 14 s (30 atoms, 200 k-points) to 52 s (60 atoms, 25 k-points, cell with vacuum) on 16 vCPUs, summing to 6.1 min.", "Together these used 5.3 vCPU-hours.", "These runs were for 7 cuts of its faces together."]}}